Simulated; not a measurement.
{"material": "amorphous Zn₀.₇Hf₀.₃O₁.₃ on 4H-SiC", "family": "amorphous insulators on GaN and silicon carbide", "design": {"channel": "4H-SiC", "host": "Zn", "guest": "Hf", "share": 0.3, "nitrogen": 0}, "what": "one periodic stack of amorphous Zn₀.₇Hf₀.₃O₁.₃ and 4H-SiC(0001), with two interfaces", "formula": "Hf15Zn35C120H24O77Si120", "method": "Quenched from the melt with the learned potential PET-MAD, and partly relaxed in r²SCAN with the channel's inner planes held. The barriers use this stack's line-up, HSE06 edges for the channel, and dielectric-dependent PBE0 edges for the vibrating glass. The channel is two mirrored halves, whose backs are capped with hydrogen and face each other across a gap.", "check_against_measurements": {"summary": "Barriers for holes were compared with 18 photoemission values from three groups, mostly of simple oxides on GaN. A change of insulator within one group's values was 0.63 eV off, against 1.03 eV for predicting no change, but among the metal oxides alone it was hardly better than predicting no change. Barriers for electrons failed the same check (1.6 eV off, no better than no change), and oxynitrides, the interface's own dipole and the other properties are unchecked.", "properties": {"barrier for holes": {"bar": "missed, with an error in a change of 0.63 eV, where 0.5 was allowed and predicting no change gives 1.03", "least_change_taken_as_resolved": "0.65 eV"}}, "failed": {"barrier for electrons": "an error in a change of 1.63 eV, against a bar of 0.50 and 1.60 for predicting no change"}}, "known_limit": "Against 12 measured cases on GaN and SiC, ten of this method's conduction edges were within about 0.8 eV, as often high as low. MgO's was about 3 eV too low, and that of an oxide of Al and Ti 1.5 eV too high. So a change in the barrier for electrons between insulators was no better than predicting none.", "caveats": ["By our own rule, a cell is partly crystallised if its cations' strongest Bragg peak is over half a perfect crystal's. Glassy ones have 0.15 to 0.4 of it, and some lie between.", "The hybrid's gaps of these glasses can miss those of real films by about 2 eV either way. Silica's is 9.9 eV against a measured 8.9 (Afanas'ev and Stesmans, 2000), and MgO's barriers on GaN are 2.3 eV for holes and 0.1 for electrons, against a measured 1.2 and 2.8 (Supardan and colleagues, 2019)."], "quench_ps": 13.8, "partly_crystallised": false, "strongest_bragg_peak_of_the_cations": 0.245, "barriers_ev": {"electrons": -0.611, "holes": 1.748}, "r2scan_gap_at_one_k_point_ev": 1.958, "largest_force_left_ev_angstrom": 0.128, "structure_from_learned_potential": {"lattice_angstrom": [[9.228, 5.328, 0.0], [-9.228, 5.328, 0.0], [0.0, 0.0, 45.743]], "sites_fractional": [["Si", 0.0004, 0.4984, 0.6001], ["Si", 0.1653, 0.8318, 0.599], ["Si", 0.001, 0.9995, 0.5977], ["Si", 0.1679, 0.3333, 0.5985], ["Si", 0.3348, 0.668, 0.5996], ["Si", 0.3331, 0.1659, 0.5978], ["Si", 0.5029, 0.503, 0.5991], ["Si", 0.6661, 0.8332, 0.5987], ["Si", 0.5011, 0.9998, 0.5983], ["Si", 0.667, 0.3322, 0.5983], ["Si", 0.8356, 0.6653, 0.6002], ["Si", 0.8339, 0.1682, 0.5994], ["C", 0.1671, 0.6658, 0.5861], ["C", 0.3331, 0.9988, 0.5852], ["C", 0.1675, 0.1671, 0.5846], ["C", 0.335, 0.5016, 0.5857], ["C", 0.4995, 0.8327, 0.585], ["C", 0.5002, 0.3344, 0.5854], ["C", 0.6696, 0.6677, 0.5857], ["C", 0.8334, 0.0006, 0.5858], ["C", 0.6676, 0.1663, 0.5849], ["C", 0.8347, 0.499, 0.5857], ["C", 0.9998, 0.832, 0.5852], ["C", 0.0008, 0.3333, 0.5856], ["Si", 0.1666, 0.6664, 0.5444], ["Si", 0.3331, 0.9996, 0.5439], ["Si", 0.1668, 0.1669, 0.5436], ["Si", 0.3336, 0.5005, 0.5442], ["Si", 0.4996, 0.833, 0.5439], ["Si", 0.5, 0.3338, 0.544], ["Si", 0.6674, 0.6668, 0.5443], ["Si", 0.8331, 0.0002, 0.5442], ["Si", 0.6671, 0.1666, 0.5439], ["Si", 0.8338, 0.4999, 0.5443], ["Si", 0.9997, 0.8327, 0.544], ["Si", 0.9998, 0.3334, 0.5442], ["C", 0.1667, 0.5, 0.5304], ["C", 0.3333, 0.8333, 0.5304], ["C", 0.1667, 1.0, 0.5304], ["C", 0.3333, 0.3333, 0.5304], ["C", 0.5, 0.6667, 0.5304], ["C", 0.5, 0.1667, 0.5304], ["C", 0.6667, 0.5, 0.5304], ["C", 0.8333, 0.8333, 0.5304], ["C", 0.6667, 1.0, 0.5304], ["C", 0.8333, 0.3333, 0.5304], ["C", 0.0, 0.6667, 0.5304], ["C", 0.0, 0.1667, 0.5304], ["Si", 0.1667, 0.5, 0.489], ["Si", 0.3333, 0.8333, 0.489], ["Si", 0.1667, 1.0, 0.489], ["Si", 0.3333, 0.3333, 0.489], ["Si", 0.5, 0.6667, 0.489], ["Si", 0.5, 0.1667, 0.489], ["Si", 0.6667, 0.5, 0.489], ["Si", 0.8333, 0.8333, 0.489], ["Si", 0.6667, 1.0, 0.489], ["Si", 0.8333, 0.3333, 0.489], ["Si", 0.0, 0.6667, 0.489], ["Si", 0.0, 0.1667, 0.489], ["C", 0.1667, 0.6667, 0.4752], ["C", 0.3333, 0.0, 0.4752], ["C", 0.1667, 0.1667, 0.4752], ["C", 0.3333, 0.5, 0.4752], ["C", 0.5, 0.8333, 0.4752], ["C", 0.5, 0.3333, 0.4752], ["C", 0.6667, 0.6667, 0.4752], ["C", 0.8333, 0.0, 0.4752], ["C", 0.6667, 0.1667, 0.4752], ["C", 0.8333, 0.5, 0.4752], ["C", 0.0, 0.8333, 0.4752], ["C", 0.0, 0.3333, 0.4752], ["Si", 0.1667, 0.6667, 0.4339], ["Si", 0.3333, 0.0, 0.4339], ["Si", 0.1667, 0.1667, 0.4339], ["Si", 0.3333, 0.5, 0.4339], ["Si", 0.5, 0.8333, 0.4339], ["Si", 0.5, 0.3333, 0.4339], ["Si", 0.6667, 0.6667, 0.4339], ["Si", 0.8333, 0.0, 0.4339], ["Si", 0.6667, 0.1667, 0.4339], ["Si", 0.8333, 0.5, 0.4339], ["Si", 0.0, 0.8333, 0.4339], ["Si", 0.0, 0.3333, 0.4339], ["C", 1.0, 0.5, 0.4203], ["C", 0.1667, 0.8333, 0.4203], ["C", 0.0, 0.0, 0.4203], ["C", 0.1667, 0.3333, 0.4203], ["C", 0.3333, 0.6667, 0.4203], ["C", 0.3333, 0.1667, 0.4203], ["C", 0.5, 0.5, 0.4203], ["C", 0.6667, 0.8333, 0.4203], ["C", 0.5, 1.0, 0.4203], ["C", 0.6667, 0.3333, 0.4203], ["C", 0.8333, 0.6667, 0.4203], ["C", 0.8333, 0.1667, 0.4203], ["Si", 1.0, 0.5, 0.3789], ["Si", 0.1667, 0.8333, 0.3789], ["Si", 0.0, 0.0, 0.3789], ["Si", 0.1667, 0.3333, 0.3789], ["Si", 0.3333, 0.6667, 0.3789], ["Si", 0.3333, 0.1667, 0.3789], ["Si", 0.5, 0.5, 0.3789], ["Si", 0.6667, 0.8333, 0.3789], ["Si", 0.5, 1.0, 0.3789], ["Si", 0.6667, 0.3333, 0.3789], ["Si", 0.8333, 0.6667, 0.3789], ["Si", 0.8333, 0.1667, 0.3789], ["C", 0.1667, 0.6667, 0.3651], ["C", 0.3333, 0.0, 0.3651], ["C", 0.1667, 0.1667, 0.3651], ["C", 0.3333, 0.5, 0.3651], ["C", 0.5, 0.8333, 0.3651], ["C", 0.5, 0.3333, 0.3651], ["C", 0.6667, 0.6667, 0.3651], ["C", 0.8333, 0.0, 0.3651], ["C", 0.6667, 0.1667, 0.3651], ["C", 0.8333, 0.5, 0.3651], ["C", 0.0, 0.8333, 0.3651], ["C", 0.0, 0.3333, 0.3651], ["H", 0.1667, 0.6667, 0.3417], ["H", 0.3333, 0.0, 0.3417], ["H", 0.1667, 0.1667, 0.3417], ["H", 0.3333, 0.5, 0.3417], ["H", 0.5, 0.8333, 0.3417], ["H", 0.5, 0.3333, 0.3417], ["H", 0.6667, 0.6667, 0.3417], ["H", 0.8333, 0.0, 0.3417], ["H", 0.6667, 0.1667, 0.3417], ["H", 0.8333, 0.5, 0.3417], ["H", 0.0, 0.8333, 0.3417], ["H", 0.0, 0.3333, 0.3417], ["Si", 0.9976, 0.5028, 0.0005], ["Si", 0.1616, 0.8308, 0.0005], ["Si", 0.0022, 0.0031, 0.9991], ["Si", 0.1676, 0.3365, 0.0011], ["Si", 0.3324, 0.6694, 0.9994], ["Si", 0.3345, 0.1713, 0.999], ["Si", 0.4997, 0.5073, 0.9992], ["Si", 0.6662, 0.8387, 0.9989], ["Si", 0.4974, 0.0019, 0.9987], ["Si", 0.6667, 0.3381, 1.0], ["Si", 0.8329, 0.6709, 0.9997], ["Si", 0.8357, 0.17, 0.0004], ["C", 0.1659, 0.6672, 0.0138], ["C", 0.3314, 0.0016, 0.0125], ["C", 0.168, 0.1693, 0.0135], ["C", 0.3333, 0.504, 0.0138], ["C", 0.4985, 0.8364, 0.013], ["C", 0.4994, 0.338, 0.013], ["C", 0.6665, 0.6717, 0.013], ["C", 0.8345, 0.0024, 0.0132], ["C", 0.6658, 0.1682, 0.0128], ["C", 0.8326, 0.5035, 0.0139], ["C", 0.999, 0.8361, 0.0139], ["C", 1.0, 0.3365, 0.014], ["Si", 0.1667, 0.6666, 0.0551], ["Si", 0.3332, 0.0004, 0.0546], ["Si", 0.167, 0.1669, 0.0549], ["Si", 0.3336, 0.5008, 0.055], ["Si", 0.4997, 0.8339, 0.0546], ["Si", 0.4997, 0.3343, 0.0547], ["Si", 0.6666, 0.6676, 0.0546], ["Si", 0.8335, 0.0, 0.0547], ["Si", 0.6663, 0.1666, 0.0547], ["Si", 0.8332, 0.5007, 0.0551], ["Si", 0.9997, 0.8339, 0.055], ["Si", 0.9998, 0.3338, 0.0552], ["C", 0.1667, 0.5, 0.0687], ["C", 0.3333, 0.8333, 0.0687], ["C", 0.1667, 1.0, 0.0687], ["C", 0.3333, 0.3333, 0.0687], ["C", 0.5, 0.6667, 0.0687], ["C", 0.5, 0.1667, 0.0687], ["C", 0.6667, 0.5, 0.0687], ["C", 0.8333, 0.8333, 0.0687], ["C", 0.6667, 1.0, 0.0687], ["C", 0.8333, 0.3333, 0.0687], ["C", 0.0, 0.6667, 0.0687], ["C", 0.0, 0.1667, 0.0687], ["Si", 0.1667, 0.5, 0.1101], ["Si", 0.3333, 0.8333, 0.1101], ["Si", 0.1667, 1.0, 0.1101], ["Si", 0.3333, 0.3333, 0.1101], ["Si", 0.5, 0.6667, 0.1101], ["Si", 0.5, 0.1667, 0.1101], ["Si", 0.6667, 0.5, 0.1101], ["Si", 0.8333, 0.8333, 0.1101], ["Si", 0.6667, 1.0, 0.1101], ["Si", 0.8333, 0.3333, 0.1101], ["Si", 0.0, 0.6667, 0.1101], ["Si", 0.0, 0.1667, 0.1101], ["C", 0.1667, 0.6667, 0.1239], ["C", 0.3333, 0.0, 0.1239], ["C", 0.1667, 0.1667, 0.1239], ["C", 0.3333, 0.5, 0.1239], ["C", 0.5, 0.8333, 0.1239], ["C", 0.5, 0.3333, 0.1239], ["C", 0.6667, 0.6667, 0.1239], ["C", 0.8333, 0.0, 0.1239], ["C", 0.6667, 0.1667, 0.1239], ["C", 0.8333, 0.5, 0.1239], ["C", 0.0, 0.8333, 0.1239], ["C", 0.0, 0.3333, 0.1239], ["Si", 0.1667, 0.6667, 0.1651], ["Si", 0.3333, 0.0, 0.1651], ["Si", 0.1667, 0.1667, 0.1651], ["Si", 0.3333, 0.5, 0.1651], ["Si", 0.5, 0.8333, 0.1651], ["Si", 0.5, 0.3333, 0.1651], ["Si", 0.6667, 0.6667, 0.1651], ["Si", 0.8333, 0.0, 0.1651], ["Si", 0.6667, 0.1667, 0.1651], ["Si", 0.8333, 0.5, 0.1651], ["Si", 0.0, 0.8333, 0.1651], ["Si", 0.0, 0.3333, 0.1651], ["C", 1.0, 0.5, 0.1788], ["C", 0.1667, 0.8333, 0.1788], ["C", 0.0, 0.0, 0.1788], ["C", 0.1667, 0.3333, 0.1788], ["C", 0.3333, 0.6667, 0.1788], ["C", 0.3333, 0.1667, 0.1788], ["C", 0.5, 0.5, 0.1788], ["C", 0.6667, 0.8333, 0.1788], ["C", 0.5, 1.0, 0.1788], ["C", 0.6667, 0.3333, 0.1788], ["C", 0.8333, 0.6667, 0.1788], ["C", 0.8333, 0.1667, 0.1788], ["Si", 1.0, 0.5, 0.2202], ["Si", 0.1667, 0.8333, 0.2202], ["Si", 0.0, 0.0, 0.2202], ["Si", 0.1667, 0.3333, 0.2202], ["Si", 0.3333, 0.6667, 0.2202], ["Si", 0.3333, 0.1667, 0.2202], ["Si", 0.5, 0.5, 0.2202], ["Si", 0.6667, 0.8333, 0.2202], ["Si", 0.5, 1.0, 0.2202], ["Si", 0.6667, 0.3333, 0.2202], ["Si", 0.8333, 0.6667, 0.2202], ["Si", 0.8333, 0.1667, 0.2202], ["C", 0.1667, 0.6667, 0.234], ["C", 0.3333, 0.0, 0.234], ["C", 0.1667, 0.1667, 0.234], ["C", 0.3333, 0.5, 0.234], ["C", 0.5, 0.8333, 0.234], ["C", 0.5, 0.3333, 0.234], ["C", 0.6667, 0.6667, 0.234], ["C", 0.8333, 0.0, 0.234], ["C", 0.6667, 0.1667, 0.234], ["C", 0.8333, 0.5, 0.234], ["C", 0.0, 0.8333, 0.234], ["C", 0.0, 0.3333, 0.234], ["H", 0.1667, 0.6667, 0.2574], ["H", 0.3333, 0.0, 0.2574], ["H", 0.1667, 0.1667, 0.2574], ["H", 0.3333, 0.5, 0.2574], ["H", 0.5, 0.8333, 0.2574], ["H", 0.5, 0.3333, 0.2574], ["H", 0.6667, 0.6667, 0.2574], ["H", 0.8333, 0.0, 0.2574], ["H", 0.6667, 0.1667, 0.2574], ["H", 0.8333, 0.5, 0.2574], ["H", 0.0, 0.8333, 0.2574], ["H", 0.0, 0.3333, 0.2574], ["Zn", 0.6623, 0.3716, 0.7161], ["O", 0.9074, 0.8469, 0.7984], ["Zn", 0.7678, 0.8779, 0.894], ["O", 0.6508, 0.6077, 0.8484], ["O", 0.1717, 0.1686, 0.6829], ["O", 0.541, 0.4253, 0.7411], ["Zn", 0.6564, 0.5987, 0.7676], ["Zn", 0.4294, 0.7588, 0.8787], ["O", 0.7462, 0.048, 0.7465], ["O", 0.1327, 0.5371, 0.864], ["O", 0.8429, 0.1712, 0.9641], ["O", 0.0183, 0.3259, 0.6875], ["O", 0.574, 0.8489, 0.9084], ["O", 0.0132, 0.0149, 0.9633], ["O", 0.4547, 0.8196, 0.7585], ["Hf", 0.1996, 0.4006, 0.8818], ["Zn", 0.6786, 0.5122, 0.6613], ["O", 0.0183, 0.6574, 0.8216], ["Zn", 0.1666, 0.4899, 0.6605], ["O", 0.759, 0.4018, 0.8611], ["O", 0.3637, 0.5684, 0.9009], ["Zn", 0.6828, 0.0023, 0.661], ["O", 0.3517, 0.5061, 0.6831], ["O", 0.968, 0.2633, 0.8557], ["O", 0.8531, 0.0526, 0.9156], ["O", 0.3235, 0.8543, 0.8633], ["O", 0.4937, 0.2213, 0.8091], ["Hf", 0.1501, 0.9917, 0.663], ["Zn", 0.088, 0.4861, 0.7181], ["Zn", 0.0861, 0.2179, 0.7178], ["O", 0.8063, 0.9446, 0.8552], ["Hf", 0.9622, 0.5548, 0.7808], ["O", 0.1597, 0.9168, 0.9138], ["O", 0.6568, 0.3225, 0.6339], ["Zn", 0.1633, 0.5081, 0.9452], ["Zn", 0.932, 0.4081, 0.8802], ["O", 0.5071, 0.5126, 0.6353], ["O", 0.1699, 0.332, 0.6344], ["Zn", 0.3207, 0.8134, 0.6641], ["O", 0.4978, 0.5157, 0.9632], ["O", 0.2858, 0.8859, 0.808], ["O", 0.6485, 0.1397, 0.6868], ["Hf", 0.2196, 0.6927, 0.8344], ["Zn", 0.3348, 0.3357, 0.6597], ["O", 0.6101, 0.0866, 0.8456], ["O", 0.5047, 0.0036, 0.6341], ["O", 0.1687, 0.2106, 0.9015], ["O", 0.3426, 0.9555, 0.7316], ["O", 0.6664, 0.3451, 0.9644], ["O", 0.6784, 0.6771, 0.6873], ["O", 0.996, 0.5057, 0.9644], ["O", 0.6096, 0.2027, 0.7427], ["O", 0.941, 0.4235, 0.7469], ["Hf", 0.6713, 0.0242, 0.9361], ["O", 0.4106, 0.1579, 0.8743], ["O", 0.0477, 0.3687, 0.9148], ["O", 0.6516, 0.83, 0.6343], ["O", 0.5797, 0.4194, 0.9069], ["Zn", 0.4562, 0.5305, 0.8315], ["O", 0.0048, 0.4959, 0.6361], ["O", 0.1564, 0.5384, 0.7961], ["Hf", 0.408, 0.0504, 0.839], ["Zn", 0.9799, 0.6363, 0.6637], ["Zn", 0.2914, 0.8523, 0.7682], ["Zn", 0.795, 0.2366, 0.7614], ["Zn", 0.0717, 0.8591, 0.8168], ["O", 0.8429, 0.6794, 0.9642], ["O", 0.3277, 0.9935, 0.6774], ["Zn", 0.2089, 0.0638, 0.8857], ["Zn", 0.5286, 0.2838, 0.7704], ["Zn", 0.9955, 0.162, 0.6592], ["O", 0.9946, 0.0313, 0.7357], ["O", 0.1594, 0.8312, 0.635], ["O", 0.1801, 0.0261, 0.8412], ["O", 0.5059, 0.8427, 0.689], ["O", 0.752, 0.7837, 0.7473], ["O", 0.3439, 0.1754, 0.9625], ["O", 0.3311, 0.1611, 0.6341], ["O", 0.1517, 0.6537, 0.6888], ["O", 0.0801, 0.7245, 0.7562], ["O", 0.3398, 0.6701, 0.6363], ["Zn", 0.5945, 0.2443, 0.8897], ["O", 0.3298, 0.665, 0.9632], ["Hf", 0.8665, 0.9775, 0.772], ["Zn", 0.5154, 0.7818, 0.7953], ["O", 0.6566, 0.8496, 0.9632], ["Hf", 0.0352, 0.1745, 0.9357], ["Hf", 0.7925, 0.0996, 0.834], ["O", 0.5025, 0.3326, 0.6825], ["Zn", 0.8437, 0.3195, 0.6707], ["O", 0.2669, 0.3671, 0.8415], ["Hf", 0.5448, 0.9846, 0.7278], ["Zn", 0.044, 0.3577, 0.8172], ["Zn", 0.8289, 0.3774, 0.9398], ["Hf", 0.9844, 0.7429, 0.9318], ["O", 0.9936, 0.1525, 0.8016], ["O", 0.1511, 0.8195, 0.9648], ["O", 0.8355, 0.2961, 0.8034], ["O", 0.2182, 0.4096, 0.7366], ["Zn", 0.1436, 0.17, 0.828], ["O", 0.7507, 0.4967, 0.7848], ["O", 0.8346, 0.1708, 0.6355], ["Zn", 0.3061, 0.9911, 0.9449], ["O", 0.8395, 0.6571, 0.6357], ["Zn", 0.4009, 0.4387, 0.7186], ["Zn", 0.6987, 0.3553, 0.8206], ["Zn", 0.7701, 0.7892, 0.8295], ["Hf", 0.5211, 0.6853, 0.6664], ["Zn", 0.2935, 0.5113, 0.7725], ["O", 0.0157, 0.8317, 0.6912], ["O", 0.4198, 0.6998, 0.8342], ["Zn", 0.1557, 0.8038, 0.7173], ["O", 0.4933, 0.0033, 0.9619], ["O", 0.4831, 0.577, 0.7884], ["Zn", 0.4893, 0.6689, 0.9388], ["O", 0.7059, 0.94, 0.8021], ["O", 0.9086, 0.5535, 0.9092], ["O", 0.1626, 0.3363, 0.9652], ["O", 0.7069, 0.2059, 0.915], ["O", 0.839, 0.9954, 0.6829], ["Hf", 0.7352, 0.5556, 0.8833], ["Zn", 0.5058, 0.3554, 0.9452], ["Hf", 0.5081, 0.1673, 0.6626], ["O", 0.0138, 0.0061, 0.6333], ["O", 0.8428, 0.7546, 0.9027], ["O", 0.8115, 0.4716, 0.6864], ["Hf", 0.8491, 0.8549, 0.7082]]}, "structure_after_r2scan": {"lattice_angstrom": [[9.228, 5.328, 0.0], [-9.228, 5.328, 0.0], [0.0, 0.0, 45.743]], "sites_fractional": [["Si", 0.9995, 0.4964, 0.6003], ["Si", 0.1648, 0.8299, 0.599], ["Si", 0.0002, 0.9976, 0.598], ["Si", 0.167, 0.3313, 0.5986], ["Si", 0.334, 0.6661, 0.5996], ["Si", 0.3323, 0.1639, 0.5978], ["Si", 0.5021, 0.501, 0.5991], ["Si", 0.6653, 0.8312, 0.5989], ["Si", 0.5003, 0.9978, 0.5984], ["Si", 0.6662, 0.3303, 0.5985], ["Si", 0.8347, 0.6634, 0.6005], ["Si", 0.8332, 0.1663, 0.5995], ["C", 0.1664, 0.664, 0.5862], ["C", 0.3326, 0.9971, 0.5853], ["C", 0.1668, 0.1654, 0.5848], ["C", 0.3342, 0.4997, 0.5859], ["C", 0.4991, 0.8312, 0.5852], ["C", 0.4996, 0.3327, 0.5856], ["C", 0.669, 0.6661, 0.5859], ["C", 0.8327, 0.9988, 0.586], ["C", 0.6669, 0.1647, 0.5851], ["C", 0.8338, 0.4973, 0.5859], ["C", 0.9991, 0.8303, 0.5854], ["C", 0.0001, 0.3316, 0.5857], ["Si", 0.1665, 0.666, 0.5445], ["Si", 0.333, 0.9992, 0.544], ["Si", 0.1667, 0.1665, 0.5438], ["Si", 0.3335, 0.5002, 0.5443], ["Si", 0.4995, 0.8327, 0.544], ["Si", 0.4999, 0.3334, 0.5441], ["Si", 0.6673, 0.6665, 0.5444], ["Si", 0.833, 0.9998, 0.5443], ["Si", 0.667, 0.1664, 0.544], ["Si", 0.8336, 0.4996, 0.5444], ["Si", 0.9995, 0.8323, 0.5442], ["Si", 0.9997, 0.3331, 0.5443], ["C", 0.1667, 0.5, 0.5304], ["C", 0.3333, 0.8333, 0.5304], ["C", 0.1667, 1.0, 0.5304], ["C", 0.3333, 0.3333, 0.5304], ["C", 0.5, 0.6667, 0.5304], ["C", 0.5, 0.1667, 0.5304], ["C", 0.6667, 0.5, 0.5304], ["C", 0.8333, 0.8333, 0.5304], ["C", 0.6667, 1.0, 0.5304], ["C", 0.8333, 0.3333, 0.5304], ["C", 0.0, 0.6667, 0.5304], ["C", 0.0, 0.1667, 0.5304], ["Si", 0.1667, 0.5, 0.489], ["Si", 0.3333, 0.8333, 0.489], ["Si", 0.1667, 1.0, 0.489], ["Si", 0.3333, 0.3333, 0.489], ["Si", 0.5, 0.6667, 0.489], ["Si", 0.5, 0.1667, 0.489], ["Si", 0.6667, 0.5, 0.489], ["Si", 0.8333, 0.8333, 0.489], ["Si", 0.6667, 1.0, 0.489], ["Si", 0.8333, 0.3333, 0.489], ["Si", 0.0, 0.6667, 0.489], ["Si", 0.0, 0.1667, 0.489], ["C", 0.1667, 0.6667, 0.4752], ["C", 0.3333, 0.0, 0.4752], ["C", 0.1667, 0.1667, 0.4752], ["C", 0.3333, 0.5, 0.4752], ["C", 0.5, 0.8333, 0.4752], ["C", 0.5, 0.3333, 0.4752], ["C", 0.6667, 0.6667, 0.4752], ["C", 0.8333, 0.0, 0.4752], ["C", 0.6667, 0.1667, 0.4752], ["C", 0.8333, 0.5, 0.4752], ["C", 0.0, 0.8333, 0.4752], ["C", 0.0, 0.3333, 0.4752], ["Si", 0.1667, 0.6667, 0.4339], ["Si", 0.3333, 0.0, 0.4339], ["Si", 0.1667, 0.1667, 0.4339], ["Si", 0.3333, 0.5, 0.4339], ["Si", 0.5, 0.8333, 0.4339], ["Si", 0.5, 0.3333, 0.4339], ["Si", 0.6667, 0.6667, 0.4339], ["Si", 0.8333, 0.0, 0.4339], ["Si", 0.6667, 0.1667, 0.4339], ["Si", 0.8333, 0.5, 0.4339], ["Si", 0.0, 0.8333, 0.4339], ["Si", 0.0, 0.3333, 0.4339], ["C", 1.0, 0.5, 0.4203], ["C", 0.1667, 0.8333, 0.4203], ["C", 0.0, 0.0, 0.4203], ["C", 0.1667, 0.3333, 0.4203], ["C", 0.3333, 0.6667, 0.4203], ["C", 0.3333, 0.1667, 0.4203], ["C", 0.5, 0.5, 0.4203], ["C", 0.6667, 0.8333, 0.4203], ["C", 0.5, 1.0, 0.4203], ["C", 0.6667, 0.3333, 0.4203], ["C", 0.8333, 0.6667, 0.4203], ["C", 0.8333, 0.1667, 0.4203], ["Si", 1.0, 0.5, 0.3789], ["Si", 0.1667, 0.8333, 0.3789], ["Si", 0.0, 0.0, 0.3789], ["Si", 0.1667, 0.3333, 0.3789], ["Si", 0.3333, 0.6667, 0.3789], ["Si", 0.3333, 0.1667, 0.3789], ["Si", 0.5, 0.5, 0.3789], ["Si", 0.6667, 0.8333, 0.3789], ["Si", 0.5, 1.0, 0.3789], ["Si", 0.6667, 0.3333, 0.3789], ["Si", 0.8333, 0.6667, 0.3789], ["Si", 0.8333, 0.1667, 0.3789], ["C", 0.1667, 0.6667, 0.3651], ["C", 0.3333, 0.0, 0.3651], ["C", 0.1667, 0.1667, 0.3651], ["C", 0.3333, 0.5, 0.3651], ["C", 0.5, 0.8333, 0.3651], ["C", 0.5, 0.3333, 0.3651], ["C", 0.6667, 0.6667, 0.3651], ["C", 0.8333, 0.0, 0.3651], ["C", 0.6667, 0.1667, 0.3651], ["C", 0.8333, 0.5, 0.3651], ["C", 0.0, 0.8333, 0.3651], ["C", 0.0, 0.3333, 0.3651], ["H", 0.1667, 0.6667, 0.3417], ["H", 0.3333, 0.0, 0.3417], ["H", 0.1667, 0.1667, 0.3417], ["H", 0.3333, 0.5, 0.3417], ["H", 0.5, 0.8333, 0.3417], ["H", 0.5, 0.3333, 0.3417], ["H", 0.6667, 0.6667, 0.3417], ["H", 0.8333, 0.0, 0.3417], ["H", 0.6667, 0.1667, 0.3417], ["H", 0.8333, 0.5, 0.3417], ["H", 0.0, 0.8333, 0.3417], ["H", 0.0, 0.3333, 0.3417], ["Si", 0.9981, 0.5015, 0.0004], ["Si", 0.1617, 0.829, 0.0011], ["Si", 0.0022, 0.0016, 0.0], ["Si", 0.1672, 0.3344, 0.0012], ["Si", 0.3322, 0.667, 0.9995], ["Si", 0.3344, 0.1691, 0.9993], ["Si", 0.4998, 0.5048, 0.9994], ["Si", 0.6664, 0.8366, 0.9996], ["Si", 0.4975, 0.9997, 0.9991], ["Si", 0.6669, 0.3361, 0.0001], ["Si", 0.8335, 0.6692, 0.9999], ["Si", 0.8351, 0.168, 0.0006], ["C", 0.1661, 0.6655, 0.014], ["C", 0.3315, 0.9999, 0.0128], ["C", 0.1685, 0.1681, 0.0138], ["C", 0.3333, 0.5019, 0.0138], ["C", 0.4982, 0.8342, 0.0133], ["C", 0.4997, 0.3362, 0.0131], ["C", 0.6667, 0.6696, 0.0131], ["C", 0.8344, 0.0011, 0.0136], ["C", 0.6658, 0.1667, 0.013], ["C", 0.8329, 0.5018, 0.0139], ["C", 0.999, 0.8346, 0.0142], ["C", 0.9997, 0.335, 0.0139], ["Si", 0.1666, 0.6661, 0.0551], ["Si", 0.3331, 1.0, 0.0546], ["Si", 0.1672, 0.1667, 0.055], ["Si", 0.3335, 0.5004, 0.055], ["Si", 0.4994, 0.8334, 0.0547], ["Si", 0.4997, 0.334, 0.0546], ["Si", 0.6667, 0.6672, 0.0546], ["Si", 0.8335, 0.9998, 0.0548], ["Si", 0.6663, 0.1662, 0.0547], ["Si", 0.8332, 0.5003, 0.055], ["Si", 0.9996, 0.8336, 0.0551], ["Si", 0.9997, 0.3335, 0.0551], ["C", 0.1667, 0.5, 0.0687], ["C", 0.3333, 0.8333, 0.0687], ["C", 0.1667, 1.0, 0.0687], ["C", 0.3333, 0.3333, 0.0687], ["C", 0.5, 0.6667, 0.0687], ["C", 0.5, 0.1667, 0.0687], ["C", 0.6667, 0.5, 0.0687], ["C", 0.8333, 0.8333, 0.0687], ["C", 0.6667, 1.0, 0.0687], ["C", 0.8333, 0.3333, 0.0687], ["C", 0.0, 0.6667, 0.0687], ["C", 0.0, 0.1667, 0.0687], ["Si", 0.1667, 0.5, 0.1101], ["Si", 0.3333, 0.8333, 0.1101], ["Si", 0.1667, 1.0, 0.1101], ["Si", 0.3333, 0.3333, 0.1101], ["Si", 0.5, 0.6667, 0.1101], ["Si", 0.5, 0.1667, 0.1101], ["Si", 0.6667, 0.5, 0.1101], ["Si", 0.8333, 0.8333, 0.1101], ["Si", 0.6667, 1.0, 0.1101], ["Si", 0.8333, 0.3333, 0.1101], ["Si", 0.0, 0.6667, 0.1101], ["Si", 0.0, 0.1667, 0.1101], ["C", 0.1667, 0.6667, 0.1239], ["C", 0.3333, 0.0, 0.1239], ["C", 0.1667, 0.1667, 0.1239], ["C", 0.3333, 0.5, 0.1239], ["C", 0.5, 0.8333, 0.1239], ["C", 0.5, 0.3333, 0.1239], ["C", 0.6667, 0.6667, 0.1239], ["C", 0.8333, 0.0, 0.1239], ["C", 0.6667, 0.1667, 0.1239], ["C", 0.8333, 0.5, 0.1239], ["C", 0.0, 0.8333, 0.1239], ["C", 0.0, 0.3333, 0.1239], ["Si", 0.1667, 0.6667, 0.1651], ["Si", 0.3333, 0.0, 0.1651], ["Si", 0.1667, 0.1667, 0.1651], ["Si", 0.3333, 0.5, 0.1651], ["Si", 0.5, 0.8333, 0.1651], ["Si", 0.5, 0.3333, 0.1651], ["Si", 0.6667, 0.6667, 0.1651], ["Si", 0.8333, 0.0, 0.1651], ["Si", 0.6667, 0.1667, 0.1651], ["Si", 0.8333, 0.5, 0.1651], ["Si", 0.0, 0.8333, 0.1651], ["Si", 0.0, 0.3333, 0.1651], ["C", 1.0, 0.5, 0.1788], ["C", 0.1667, 0.8333, 0.1788], ["C", 0.0, 0.0, 0.1788], ["C", 0.1667, 0.3333, 0.1788], ["C", 0.3333, 0.6667, 0.1788], ["C", 0.3333, 0.1667, 0.1788], ["C", 0.5, 0.5, 0.1788], ["C", 0.6667, 0.8333, 0.1788], ["C", 0.5, 1.0, 0.1788], ["C", 0.6667, 0.3333, 0.1788], ["C", 0.8333, 0.6667, 0.1788], ["C", 0.8333, 0.1667, 0.1788], ["Si", 1.0, 0.5, 0.2202], ["Si", 0.1667, 0.8333, 0.2202], ["Si", 0.0, 0.0, 0.2202], ["Si", 0.1667, 0.3333, 0.2202], ["Si", 0.3333, 0.6667, 0.2202], ["Si", 0.3333, 0.1667, 0.2202], ["Si", 0.5, 0.5, 0.2202], ["Si", 0.6667, 0.8333, 0.2202], ["Si", 0.5, 1.0, 0.2202], ["Si", 0.6667, 0.3333, 0.2202], ["Si", 0.8333, 0.6667, 0.2202], ["Si", 0.8333, 0.1667, 0.2202], ["C", 0.1667, 0.6667, 0.234], ["C", 0.3333, 0.0, 0.234], ["C", 0.1667, 0.1667, 0.234], ["C", 0.3333, 0.5, 0.234], ["C", 0.5, 0.8333, 0.234], ["C", 0.5, 0.3333, 0.234], ["C", 0.6667, 0.6667, 0.234], ["C", 0.8333, 0.0, 0.234], ["C", 0.6667, 0.1667, 0.234], ["C", 0.8333, 0.5, 0.234], ["C", 0.0, 0.8333, 0.234], ["C", 0.0, 0.3333, 0.234], ["H", 0.1667, 0.6667, 0.2574], ["H", 0.3333, 0.0, 0.2574], ["H", 0.1667, 0.1667, 0.2574], ["H", 0.3333, 0.5, 0.2574], ["H", 0.5, 0.8333, 0.2574], ["H", 0.5, 0.3333, 0.2574], ["H", 0.6667, 0.6667, 0.2574], ["H", 0.8333, 0.0, 0.2574], ["H", 0.6667, 0.1667, 0.2574], ["H", 0.8333, 0.5, 0.2574], ["H", 0.0, 0.8333, 0.2574], ["H", 0.0, 0.3333, 0.2574], ["Zn", 0.6613, 0.3591, 0.7161], ["O", 0.9081, 0.8323, 0.7987], ["Zn", 0.7707, 0.8655, 0.8951], ["O", 0.6504, 0.5967, 0.8487], ["O", 0.1716, 0.1633, 0.683], ["O", 0.5397, 0.4111, 0.7412], ["Zn", 0.6573, 0.5844, 0.767], ["Zn", 0.4302, 0.7458, 0.8792], ["O", 0.7428, 0.0306, 0.7473], ["O", 0.1318, 0.5253, 0.8645], ["O", 0.8404, 0.1674, 0.9642], ["O", 0.0168, 0.321, 0.6873], ["O", 0.5733, 0.8351, 0.9091], ["O", 0.0142, 0.0137, 0.9643], ["O", 0.4542, 0.8068, 0.7584], ["Hf", 0.1981, 0.3869, 0.8818], ["Zn", 0.6774, 0.5064, 0.6612], ["O", 0.0182, 0.6417, 0.8216], ["Zn", 0.1658, 0.486, 0.6603], ["O", 0.757, 0.3871, 0.8615], ["O", 0.3594, 0.5554, 0.9015], ["Zn", 0.6819, 0.9982, 0.6608], ["O", 0.3511, 0.5009, 0.6832], ["O", 0.9693, 0.2501, 0.8558], ["O", 0.852, 0.0399, 0.9169], ["O", 0.3242, 0.8389, 0.8636], ["O", 0.4949, 0.2077, 0.8097], ["Hf", 0.1496, 0.9871, 0.6627], ["Zn", 0.0934, 0.4797, 0.718], ["Zn", 0.0842, 0.2092, 0.7174], ["O", 0.8103, 0.9327, 0.8562], ["Hf", 0.9642, 0.5435, 0.7805], ["O", 0.1574, 0.9023, 0.9143], ["O", 0.6559, 0.3194, 0.6343], ["Zn", 0.1634, 0.503, 0.9447], ["Zn", 0.9303, 0.3936, 0.8803], ["O", 0.506, 0.5084, 0.6355], ["O", 0.1686, 0.3285, 0.6346], ["Zn", 0.3218, 0.8114, 0.6637], ["O", 0.4982, 0.511, 0.9634], ["O", 0.2845, 0.8725, 0.8084], ["O", 0.648, 0.1377, 0.6867], ["Hf", 0.2202, 0.6775, 0.8345], ["Zn", 0.333, 0.3311, 0.6591], ["O", 0.6105, 0.07, 0.8459], ["O", 0.5024, 0.9994, 0.6343], ["O", 0.169, 0.1995, 0.9022], ["O", 0.3443, 0.9495, 0.7326], ["O", 0.6669, 0.3411, 0.9646], ["O", 0.6744, 0.6697, 0.6879], ["O", 0.9972, 0.5046, 0.9641], ["O", 0.6127, 0.1917, 0.7431], ["O", 0.9476, 0.4109, 0.7475], ["Hf", 0.6688, 0.0133, 0.9365], ["O", 0.4084, 0.1401, 0.8749], ["O", 0.0459, 0.3578, 0.9149], ["O", 0.6508, 0.8261, 0.6347], ["O", 0.5765, 0.4083, 0.9066], ["Zn", 0.4571, 0.5169, 0.8312], ["O", 0.003, 0.4922, 0.6365], ["O", 0.1573, 0.5237, 0.7963], ["Hf", 0.4087, 0.0356, 0.8394], ["Zn", 0.979, 0.6327, 0.6638], ["Zn", 0.2916, 0.8409, 0.7684], ["Zn", 0.7981, 0.2233, 0.7611], ["Zn", 0.0726, 0.8446, 0.817], ["O", 0.8446, 0.6761, 0.9644], ["O", 0.3266, 0.9896, 0.6782], ["Zn", 0.2049, 0.0487, 0.886], ["Zn", 0.5337, 0.2739, 0.771], ["Zn", 0.9943, 0.1569, 0.6591], ["O", 0.9947, 0.0226, 0.7356], ["O", 0.1599, 0.8285, 0.6352], ["O", 0.1795, 0.011, 0.8419], ["O", 0.5061, 0.8381, 0.6891], ["O", 0.7575, 0.7707, 0.7474], ["O", 0.3445, 0.1712, 0.9629], ["O", 0.3299, 0.1571, 0.6343], ["O", 0.1525, 0.649, 0.689], ["O", 0.0811, 0.7133, 0.7561], ["O", 0.3387, 0.6665, 0.6365], ["Zn", 0.5923, 0.2329, 0.8901], ["O", 0.3287, 0.6603, 0.9633], ["Hf", 0.8688, 0.964, 0.7722], ["Zn", 0.5155, 0.7675, 0.7949], ["O", 0.6577, 0.8464, 0.964], ["Hf", 0.0353, 0.1676, 0.9362], ["Hf", 0.7932, 0.0844, 0.8343], ["O", 0.4997, 0.3266, 0.6829], ["Zn", 0.8436, 0.3166, 0.6698], ["O", 0.2678, 0.3545, 0.8416], ["Hf", 0.5439, 0.9742, 0.728], ["Zn", 0.0435, 0.3414, 0.8167], ["Zn", 0.8282, 0.3641, 0.9405], ["Hf", 0.985, 0.7253, 0.9326], ["O", 0.9977, 0.1387, 0.8016], ["O", 0.1516, 0.816, 0.9654], ["O", 0.835, 0.2783, 0.8036], ["O", 0.2212, 0.3975, 0.7364], ["Zn", 0.1489, 0.1576, 0.8277], ["O", 0.7507, 0.4801, 0.7847], ["O", 0.8336, 0.1675, 0.6359], ["Zn", 0.305, 0.9866, 0.9452], ["O", 0.8384, 0.6548, 0.6362], ["Zn", 0.4024, 0.4247, 0.7174], ["Zn", 0.7008, 0.3401, 0.8209], ["Zn", 0.7691, 0.7779, 0.8296], ["Hf", 0.52, 0.6799, 0.6661], ["Zn", 0.295, 0.4984, 0.7722], ["O", 0.0153, 0.8262, 0.6912], ["O", 0.4194, 0.6851, 0.8341], ["Zn", 0.1581, 0.8, 0.7173], ["O", 0.4942, 0.9992, 0.9623], ["O", 0.4841, 0.563, 0.7883], ["Zn", 0.4878, 0.6616, 0.9392], ["O", 0.7074, 0.9224, 0.8027], ["O", 0.9055, 0.5359, 0.9094], ["O", 0.1614, 0.3319, 0.9653], ["O", 0.7058, 0.1949, 0.9151], ["O", 0.8371, 0.9904, 0.6834], ["Hf", 0.7346, 0.5429, 0.8834], ["Zn", 0.506, 0.3506, 0.9453], ["Hf", 0.5062, 0.1625, 0.6625], ["O", 0.0117, 0.002, 0.6337], ["O", 0.8434, 0.7392, 0.9035], ["O", 0.8097, 0.4666, 0.6867], ["Hf", 0.8479, 0.8478, 0.7078]]}, "definitions": "The barrier for holes is the channel's valence edge less the insulator's, and that for electrons is the insulator's conduction edge less the channel's. By our own rule, the glass's valence edge passes over one filled level for every 20 anions, which in oxides usually puts it 0.2 to 0.7 eV under the highest, and with nitrogen can put it further. Its conduction edge passes over up to as many empty levels that are spread over fewer than ten atoms.", "run_times": ["r²SCAN and HSE06 on the channel's crystal (8 atoms): 8 s on 16 vCPUs (Intel Xeon).", "melt, quench and vibrations of the glass with PET-MAD, 6 runs (122 atoms): 1,444 to 3,245 s each on 4 vCPUs (AMD EPYC, Intel Xeon).", "r²SCAN relaxation of the glass in the DFT code, 6 runs (122 atoms): 225 to 778 s each on 16 vCPUs (Intel Xeon).", "levels of the glass in the DFT code, once with HSE06 and twice with dielectric-dependent PBE0, 6 runs (122 atoms): 836 to 1,852 s each on 16 vCPUs (Intel Xeon).", "melt and quench of the insulator on the channel with PET-MAD, 10 runs (295 atoms): 1,008 to 1,310 s each on 16 vCPUs (AMD EPYC, Intel Xeon).", "r²SCAN relaxation of the stack in the DFT code, 10 runs (391 atoms): 294 to 875 s each on 16 vCPUs (Intel Xeon)."]}